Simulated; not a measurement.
{"formula": "Ir5PtAl6", "space_group": "Cmmm", "property": "Mössbauer parameters", "of": {"nucleus": "193Ir"}, "method": {"name": "r²SCAN", "program": "dft", "known_error": "These runs use's own PAW data, which differ from the ground state's."}, "notes": ["Spin–orbit coupling is left out, which can move the gradients at and beside Ir and Pt. In our tests it moved some heavy elements' by next to nothing, and Bi's in Bi₂Se₃ by over half."], "caution": "Some of these results are doubtful; see the notes after them.", "values": {"sites": {"Ir1": {"isomer_shift_mm_per_s": -0.16, "quadrupole_splitting_mm_per_s": 2.62, "Vzz_1e21_V_per_m2": 17.0, "asymmetry": 0.03, "Vzz_axis": "along c"}, "Ir2": {"isomer_shift_mm_per_s": -0.34, "quadrupole_splitting_mm_per_s": 2.52, "Vzz_1e21_V_per_m2": 16.3, "asymmetry": 0.01, "Vzz_axis": "along c"}, "Ir3": {"isomer_shift_mm_per_s": -0.49, "quadrupole_splitting_mm_per_s": 1.63, "Vzz_1e21_V_per_m2": 10.6, "asymmetry": 0.0, "Vzz_axis": "along c"}}, "mean_isomer_shift_mm_per_s": -0.36}, "structure": {"cell": {"a": 4.128, "b": 12.384, "c": 6.391}, "sites": [["Ir", "2a", 0, 0, 0], ["Ir", "4i", 0, 0.3339, 0], ["Ir", "4j", 0, 0.3341, 0.5], ["Pt", "2d", 0, 0, 0.5], ["Al", "4l", 0, 0.5, 0.2444], ["Al", "8n", 0, 0.1681, 0.2467]], "relaxed_in": "r²SCAN", "starting_structure": "a calculated one from the Alexandria database"}, "ground_state": {"method": "r²SCAN", "program": "dft", "energy_above_hull_meV_per_atom": 40, "magnetic_order": "none"}, "notes_on_the_results": {"notes": ["The parameters are for atoms at rest. Velocities are for the γ ray of 73 keV. The splitting has the sign of eQVzz, for the ground level's tabulated quadrupole moment Q of +751 mb (Stone, IAEA, INDC(NDS)-0833, 2021). A site's number counts its element's sites in the structure's order.", "At Ir3, a coarser mesh of k-points changes the quadrupole splitting by 0.11 mm/s.", "By Löwdin's projections in the DFT code, Ir1's d orbitals hold 8.23 electrons, and dxy + dx²−y² − (dxz + dyz)/2 − dz² is −0.14, with z along the axis of Vzz; Ir2's d orbitals hold 8.21 electrons, and dxy + dx²−y² − (dxz + dyz)/2 − dz² is −0.07, with z along the axis of Vzz; Ir3's d orbitals hold 8.23 electrons, and dxy + dx²−y² − (dxz + dyz)/2 − dz² is −0.04, with z along the axis of Vzz. These counts move charge from anions to cations, so they compare only between sites with like neighbours, and to about 0.03 electron. A positive imbalance makes Vzz more positive, but uneven p orbitals, which aren't counted, often outweigh it.", "The isomer shift is against Ir metal, from the density at the nucleus by a straight line that is fitted to the measured shifts of 7 sites. So few sites make the known error itself unsure, and five of them are complex ions, which we calculated in salts of our own choice."]}, "run_times": {"this_property": ["r²SCAN single point with electric field gradients (12 atoms, 1,152 k-points): 1.7 min on 4 vCPUs (Intel Xeon).", "r²SCAN single point with electric field gradients on a coarser k-mesh as a check (12 atoms, 540 k-points): 45 s on 4 vCPUs (Intel Xeon).", "r²SCAN single point (12 atoms, 540 k-points): 44 s on 4 vCPUs (AMD EPYC).", "Together these used 13 vCPU-minutes."]}}